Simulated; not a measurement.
{"formula": "OsBr4", "space_group": "Pbca", "property": "Mössbauer parameters", "of": {"nucleus": "189Os"}, "method": {"name": "r²SCAN+rVV10", "program": "dft", "known_error": "These runs use the DFT code's usual PAW data, as the ground state did."}, "notes": ["The parameters are for atoms at rest. Velocities are for the γ ray of 36.2 keV. The coupling is eQVzz, for the ground level's tabulated quadrupole moment Q of +860 mb (Stone, IAEA, INDC(NDS)-0833, 2021).", "The hyperfine field rests on the calculated magnetic order, leaves out its orbital and dipolar parts, which can be as large, and isn't given as a value. It has hardly been tested at this nucleus, and may be several times off.", "The isomer shift is against a source of ¹⁸⁹Ir, from the density at the nucleus by a straight line that is fitted to the measured shifts of 5 sites. So few sites, none of them in an alloy, make the known error itself unsure, and three of them are complex ions, which we calculated in salts of our own choice. We haven't compared this nucleus's calculated couplings with measured ones.", "Spin–orbit coupling is left out, which can move the gradients at and beside Os. In our tests it moved some heavy elements' by next to nothing, and Bi's in Bi₂Se₃ by over half.", "The gradients are those of the magnetic state, whose order, uneven filling of the orbitals or slight distortion can give a site a gradient or an asymmetry that the structure's symmetry forbids.", "The gradient at Os depends on how its open d shell is filled, which spin–orbit coupling, left out here, can change. In our tests on four salts of Fe with nearly degenerate d orbitals, the splittings were mostly 1.6 to 3 times too large.", "The remaining notes are on the crystal's structure and ground state.", "A real form can lie above another if it is made at high pressure or temperature. DFT can also misrank two forms, as r²SCAN puts rutile above anatase, and hcp Co above bcc.", "The ground state's band edges weren't searched for again with spin–orbit coupling, so its gap with that may be too wide. The ground state's two gaps alone don't show whether spin–orbit coupling has inverted the bands.", "Without a U, the gap in r²SCAN+rVV10 of a compound with moments on an open d shell can be several times too narrow.", "The magnetic orders were compared without spin–orbit coupling, which is strong on Os, and can change which is lowest.", "r²SCAN+rVV10 can choose the wrong magnetic order, or give one to a crystal that really has none."], "caution": "The crystal's structure or ground state is in some doubt; see the notes after the results.", "values": {"sites": {"Os": {"isomer_shift_mm_per_s": 0.99, "quadrupole_coupling_mm_per_s": 18.6, "Vzz_1e21_V_per_m2": 26.1, "asymmetry": 0.44, "Vzz_axis": "towards a neighbouring Br", "contact_hyperfine_field_T": null}}}, "structure": {"cell": {"a": 6.308, "b": 12.013, "c": 14.589}, "sites": [["Os", "8c", 0.0887, 0.1318, 0.1819], ["Br", "8c", 0.0583, 0.7539, 0.4294], ["Br", "8c", 0.0749, 0.7447, 0.1889], ["Br", "8c", 0.2364, 0.5146, 0.3096], ["Br", "8c", 0.2457, 0.0075, 0.0693]], "relaxed_in": "r²SCAN+rVV10", "starting_structure": "a calculated one from the Materials Project"}, "ground_state": {"method": "r²SCAN+rVV10", "program": "dft", "energy_above_hull_meV_per_atom": 32, "magnetic_order": "antiferromagnetic"}, "notes_on_the_results": {"notes": ["At Os the calculation gives a contact hyperfine field of size 31.9 T.", "By Löwdin's projections in the DFT code, Os's d orbitals hold 6.61 electrons, and dxy + dx²−y² − (dxz + dyz)/2 − dz² is +0.46, with z along the axis of Vzz. These counts move charge from anions to cations, so they compare only between sites with like neighbours, and to about 0.03 electron. A positive imbalance makes Vzz more positive, but uneven p orbitals, which aren't counted, often outweigh it.", "The remaining notes are on the crystal's structure and ground state.", "The crystal lies 32 meV per atom above another structure of this formula, one built by analogy with a form of OsCl₄, in space group Cmmm.", "By the formula's charges, its Os has four 5d electrons, and in an octahedron spin–orbit coupling usually leaves such an ion with no moment (J = 0). So the real crystal may well have no moments on Os, and no order of them. In our tests K₂OsBr₆ and Ba₂YIrO₆ kept their moments even with the coupling, though both are really non-magnetic (Warzanowski et al., doi:10.1103/PhysRevB.108.125120, 2023; and Hammerath et al., arXiv:1707.06027, 2017)."]}, "run_times": {"this_property": ["r²SCAN+rVV10 single point with electric field gradients (40 atoms, 40 k-points, spin-polarised): 2.9 min on 16 vCPUs (Intel Xeon).", "r²SCAN+rVV10 single point (40 atoms, 40 k-points, spin-polarised): 2.5 min on 16 vCPUs (AMD EPYC).", "Together these used 86 vCPU-minutes."]}}